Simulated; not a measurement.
{"formula": "BaAuAl2", "space_group": "R-3m", "property": "electric field gradients and quadrupole couplings", "method": {"name": "r²SCAN", "program": "dft", "known_error": "These runs use the DFT code's usual PAW data, as the ground state did."}, "notes": ["The gradients are for atoms at rest. Vzz is the tensor's principal value of largest size. A coupling is the size of eQVzz/h, for the isotope's tabulated quadrupole moment Q (Stone, IAEA, INDC(NDS)-0833, 2021).", "Spin–orbit coupling is left out, which can move the gradients at and beside Au. In our tests it moved some heavy elements' by next to nothing, and Bi's in Bi₂Se₃ by over half.", "The gradients are those of the magnetic state, whose order, uneven filling of the orbitals or slight distortion can give a site a gradient or an asymmetry that the structure's symmetry forbids. Where it makes a site's atoms differ, the largest is given. An NQR line leaves out the hyperfine field of that order, which would split it."], "caution": "Some of these results are doubtful; see the notes after them.", "structure": {"cell": {"a": 4.407, "c": 18.645}, "sites": [["Ba", "3a", 0, 0, 0], ["Au", "3b", 0, 0, 0.5], ["Al", "6c", 0, 0, 0.1988]], "relaxed_in": "r²SCAN", "starting_structure": "a calculated one from the Alexandria database"}, "values": {"sites": {"Ba": {"Vzz_1e21_V_per_m2": -4.83, "asymmetry": 0.0, "isotope": "137Ba", "quadrupole_coupling_size_MHz": 27.6, "highest_NQR_line_MHz": 13.8}, "Au": {"Vzz_1e21_V_per_m2": 19.7, "asymmetry": 0.0, "Vzz_axis": "along c", "isotope": "197Au", "quadrupole_coupling_size_MHz": 261, "highest_NQR_line_MHz": 130}, "Al": {"Vzz_1e21_V_per_m2": 2.05, "asymmetry": 0.0, "isotope": "27Al", "quadrupole_coupling_size_MHz": 7.27, "highest_NQR_line_MHz": 2.18}}}, "ground_state": {"method": "r²SCAN", "program": "dft", "energy_above_hull_meV_per_atom": 53, "magnetic_order": "ferromagnetic"}, "notes_on_the_results": {"notes": ["By Löwdin's projections in the DFT code, Au's d orbitals hold 9.54 electrons, and dxy + dx²−y² − (dxz + dyz)/2 − dz² is −0.12, with z along the axis of Vzz. These counts move charge from anions to cations, so they compare only between sites with like neighbours, and to about 0.03 electron. A positive imbalance makes Vzz more positive, but uneven p orbitals, which aren't counted, often outweigh it.", "The gradient at Au is less sure than the known error says. Those of linear gold(I) were 11 to 38% too small, and those of square-planar gold(III) up to 1.9 mm/s off, most of all where the measured one is near zero.", "At Ba and Al, a coarser mesh of k-points may change the gradient by up to a quarter, or by 0.04 × 10²¹ V/m² where it is small.", "The remaining notes are on the crystal's structure and ground state.", "Another structure of this formula, one from Alexandria in space group Cmcm, lies 52 meV per atom below the crystal.", "DFT often gives a metal weak moments that the real one lacks, so this one's may not be real."]}, "run_times": {"this_property": ["r²SCAN single point with electric field gradients (4 atoms, 10,584 k-points, spin-polarised): 2.0 min on 16 vCPUs (Intel Xeon).", "r²SCAN single point with electric field gradients on a coarser k-mesh as a check (4 atoms, 4,000 k-points, spin-polarised): 53 s on 4 vCPUs (Intel Xeon).", "r²SCAN single point (4 atoms, 2,646 k-points, spin-polarised): 38 s on 16 vCPUs (Intel Xeon).", "Together these used 45 vCPU-minutes."]}}